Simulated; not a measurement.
{"formula": "Ba2Mg4Zn3Al", "space_group": "P-4m2", "property": "magnetic moments under pressure", "method": {"name": "r²SCAN, from cells of slightly less and more volume with the shape and atoms relaxed, at 0 K", "program": "dft", "known_error": "In our tests of r²SCAN on three strongly magnetic metals, the net moment's fall with pressure was within 12% of the measured one in two of them, but three times too small in YFe₂, and in 29 crystals whose d ln m/d ln V was 1 or more, another meta-GGA found no magnetic order in half, and typically differed by a factor of two in the rest."}, "notes": ["The remaining notes are on the crystal's structure and ground state.", "r²SCAN can give a metal moments that are too large, or that the real one lacks, and can choose the wrong order."], "caution": "Some of these results are doubtful; see the notes after them.", "values": {"log_moment_slope_with_log_volume": -0.8, "hydrostatic_bulk_modulus_GPa": 33.5}, "structure": {"cell": {"a": 4.913, "c": 11.042}, "sites": [["Ba", "2g", 0, 0.5, 0.2596], ["Mg", "1a", 0, 0, 0], ["Mg", "1b", 0.5, 0.5, 0], ["Mg", "2g", 0, 0.5, 0.6291], ["Zn", "1c", 0.5, 0.5, 0.5], ["Zn", "2g", 0, 0.5, 0.8805], ["Al", "1d", 0, 0, 0.5]], "relaxed_in": "r²SCAN", "starting_structure": "a calculated one from the Alexandria database"}, "ground_state": {"method": "r²SCAN", "program": "dft", "energy_above_hull_meV_per_atom": 89, "magnetic_order": "ferromagnetic", "kind_of_order_is_decided_in_this_method": false}, "notes_on_the_results": {"notes": ["With 2% less and more volume (steps of 0.02 in ln V), and the shape and atoms relaxed, in the same magnetic order, the pressure changes by +0.70 and −0.64 GPa, which is a bulk modulus of 33.5 GPa. Each 1% of volume changes a by 0.32% and c by 0.37%.", "The integral of the spin density's size, which is 0.11 μB per atom, changes by +1.68% when squeezed and by −1.54% when stretched, so d ln m/d ln V is −0.80. The net moment changes by +0.026 and −0.023 μB per formula unit.", "Its elastic constants didn't settle whether the structure is mechanically stable, and these results are for it with its symmetry kept.", "The remaining notes are on the crystal's structure and ground state.", "The magnetic order is undecided, since no order with opposed spins was tried."]}, "run_times": {"this_property": ["r²SCAN relaxation in a fixed cell, 7 runs (10 atoms, 300 k-points, spin-polarised): from 21 s (2 steps) to 56 s (3 steps) on 16 vCPUs, summing to 5.0 min."]}}